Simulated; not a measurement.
{"material": "amorphous SiO₂/largely crystalline HfO₂ with an oxide layer of 50% Ac and 50% Ce, at 3.6×10¹⁴ cations/cm²", "family": "thinner and thicker dipole layers between amorphous silica and largely crystalline hafnia", "design": {"dopant": "Ce", "codopant": "Ac", "share": 50, "cations": 4}, "added_cations_1e14_per_cm2": {"Ac": 1.81, "Ce": 1.81}, "method": "Learned potentials made this structure. NEP89 quenched the two films, and PET-MAD relaxed them, and then, with every mass set to 25 u, melted the middle of the stack at 5000 K, held it at 3200 K for 4.5 ps, cooled it to 1400 K in 9 ps and then to 100 K, and relaxed it. r²SCAN at 500 eV (PAW, Γ point, dipole correction) then relaxed it for up to 12 steps, towards 0.12 eV/Å. Atoms tagged 0 stayed where the potentials put them, and those tagged 2 moved as one body. The undoped stacks' and crystalline oxides' values were calculated beforehand in the DFT code, with the same PAW files. A threshold shift is the vacuum step of a blank, which is the same stack with a layer of HfO₂, less this stack's. The blank's layer has as many cations as this one. What HSE06 adds to the blank is taken from a blank with eight. No cell was tested for whether bonds still join the silica to the hafnia.", "check_against_measurements": "At this dose the method failed its check. With La, Al and Y, mean shifts from the blank were 0.165 V off, where predicting no shift gives 0.166, though the three came out in the measured order. From the stack with no layer, which wasn't the check's zero, they were 0.05 V off. The measured values were interpolated or scaled from other doses, and the other elements and quantities are unchecked at this one. No measured shift was compared for Ac. No measured shift was compared for Ce.", "limits": "There is no silicon channel, gate metal or fixed charge, and the layer was put at the interface by hand. The potentials have no explicit long-range electrostatics. PET-MAD's energies favour large dipoles more than r²SCAN's do, so it probably exaggerates differences between layers. The slab's free faces can set its gap. The melt's height is fixed by an assumed volume for each oxide, which the added thickness mostly repeats.", "note": "This is one small glass. Its step scatters from glass to glass by 0.6 to 1.2 V, depending on the layer, so only the mean of many is a prediction. A state's shares are as the DFT code divides it among the atoms, and another division would give other shares.", "zero_of_the_shifts": "The blank only adds HfO₂ to HfO₂, which should shift nothing, yet its vacuum step lies 0.21 ± 0.05 V from that of the stack with no layer, for an unknown cause. So the zero of these shifts is unsure by about that much, and those from the blank were mostly more negative than the measured ones.", "threshold_shift_of_all_cells_V": {"mean": -0.385, "standard_error": 0.079, "cells": 124, "mean_from_the_stack_with_no_layer": -0.179}, "r2SCAN": {"vacuum_step_hafnia_less_silica_eV": -0.849, "slab_gap_eV": 1.587, "highest_filled_state_shares": {"O": 0.94, "Si": 0.0, "Hf": 0.06, "Ce": 0.0, "Ac": 0.0}, "lowest_empty_state_shares": {"O": 0.04, "Si": 0.0, "Hf": 0.0, "Ce": 0.96, "Ac": 0.0}, "threshold_shift_V": -0.522, "largest_force_left_eV_per_angstrom": 0.117, "dopants": {"Ac": {"effective_coordination_number": 4.63, "oxygen_bond_angstrom": 2.474, "share_of_its_oxygens_on_Si": 0.25, "share_of_its_oxygens_on_Hf": 0.75}, "Ce": {"effective_coordination_number": 4.53, "oxygen_bond_angstrom": 2.165, "share_of_its_oxygens_on_Si": 0.18, "share_of_its_oxygens_on_Hf": 0.82}}, "Si_O_Si_bridges": 45, "oxygens_on_one_Si": 6, "O_O_bonds": 0}, "structure_from_the_learned_potentials": {"cell_angstrom": [10.5, 10.5, 28.0], "elements": "O O O O O O O O O Si O O Si Si O Si Si Si O O O O O O O Si O O O O O Si O O O O O O O O O O Si Si Si O Si O O O Si O O O Si Si O O Si Si Si O Si O Si Si O O Si O Si Si O Hf O O O O O O O Hf Hf O O O Hf Hf O Hf O O O Hf Hf O Hf O O O Hf O O O O O O Hf O O O O Hf O O Hf O Hf Hf O O O O Hf O Hf O O O O O Hf O Hf Hf O Hf Hf O Hf O Hf O O O O Ce O O O Ac Ac O Ce O", "tags": "10010001001010111010110111011000110111100011001000000010111011111011000022212112122111212112221111111212121121222111112212211211122222122122212211111111111", "positions_angstrom": [[2.652, 2.652, 10.131], [7.977, 2.748, 6.809], [0.426, 9.484, 7.391], [2.822, 6.839, 11.898], [2.584, 2.646, 5.681], [4.185, 0.449, 6.142], [9.515, 9.741, 5.204], [1.686, 5.649, 9.847], [2.039, 4.202, 7.708], [7.746, 1.691, 8.004], [0.938, 8.076, 10.589], [6.371, 1.012, 7.548], [2.962, 1.261, 9.336], [0.568, 9.525, 5.765], [8.051, 1.662, 14.324], [5.437, 5.506, 9.505], [1.439, 6.618, 11.094], [9.56, 9.828, 8.179], [6.591, 9.752, 9.965], [1.297, 8.131, 5.267], [8.671, 6.108, 10.053], [4.584, 1.079, 9.494], [8.597, 4.931, 5.567], [9.076, 7.971, 11.858], [7.28, 1.843, 9.619], [2.248, 2.859, 11.698], [0.085, 3.268, 6.179], [8.354, 5.219, 12.474], [5.976, 7.071, 9.536], [8.351, 9.051, 7.423], [9.152, 0.88, 8.009], [5.559, 10.349, 6.8], [2.266, 1.383, 12.522], [0.202, 6.02, 11.918], [2.138, 6.81, 7.443], [2.172, 0.128, 10.207], [9.503, 9.511, 9.734], [5.951, 0.819, 11.782], [3.448, 3.61, 12.527], [9.245, 4.48, 8.151], [2.243, 1.184, 7.834], [7.773, 6.522, 7.518], [9.105, 6.317, 11.623], [3.712, 8.203, 12.027], [9.147, 3.828, 6.643], [1.614, 5.299, 5.384], [5.026, 4.182, 12.422], [8.038, 7.598, 5.182], [1.598, 0.23, 5.432], [6.657, 4.666, 8.778], [1.607, 3.85, 6.189], [4.051, 5.562, 8.701], [10.165, 6.702, 6.547], [6.602, 9.758, 5.661], [6.078, 0.806, 10.185], [1.216, 6.734, 6.108], [0.766, 3.355, 11.877], [9.838, 9.171, 15.477], [5.516, 8.637, 9.48], [2.69, 1.112, 6.264], [5.577, 6.829, 14.002], [8.952, 3.834, 16.771], [10.137, 8.922, 11.07], [4.28, 8.626, 10.562], [1.845, 10.494, 11.787], [8.066, 5.465, 8.699], [5.222, 4.762, 10.908], [0.244, 10.16, 11.96], [8.619, 6.443, 6.146], [5.19, 9.317, 8.032], [2.451, 5.576, 8.456], [8.099, 9.102, 5.812], [5.476, 4.047, 21.001], [4.006, 7.548, 22.388], [2.711, 2.301, 22.763], [1.57, 5.749, 19.118], [5.153, 9.297, 22.814], [6.801, 5.958, 19.157], [5.225, 6.652, 15.566], [8.006, 4.049, 20.811], [6.774, 2.302, 19.183], [6.593, 5.797, 21.292], [1.342, 2.3, 21.288], [4.102, 2.373, 19.06], [7.232, 0.948, 17.118], [1.895, 9.336, 19.066], [1.343, 9.299, 21.286], [8.05, 4.01, 18.656], [10.404, 2.297, 22.815], [5.975, 9.439, 17.278], [3.944, 5.637, 18.392], [2.712, 9.302, 22.761], [2.71, 5.803, 22.762], [4.006, 0.547, 22.391], [5.424, 2.272, 17.513], [6.637, 9.471, 15.365], [5.606, 6.05, 17.415], [4.793, 8.046, 13.202], [9.914, 0.767, 17.226], [1.594, 2.248, 19.142], [8.222, 8.017, 15.235], [2.756, 7.549, 20.804], [4.62, 8.016, 17.875], [5.151, 5.797, 22.814], [2.001, 0.401, 16.805], [7.961, 5.8, 22.768], [3.819, 3.368, 16.852], [8.452, 0.73, 18.746], [0.226, 4.05, 21.002], [6.98, 9.343, 19.073], [0.227, 7.55, 21.001], [10.405, 9.299, 22.814], [9.257, 7.549, 22.394], [7.134, 7.189, 13.819], [4.909, 1.586, 15.398], [2.745, 3.911, 18.567], [9.285, 5.801, 18.613], [2.83, 0.709, 18.706], [4.005, 4.047, 22.392], [8.007, 0.549, 20.809], [7.298, 7.577, 17.069], [7.963, 2.301, 22.769], [8.008, 7.548, 20.81], [9.162, 2.066, 15.944], [4.622, 0.29, 17.776], [6.594, 2.299, 21.294], [9.565, 9.107, 18.508], [6.385, 4.138, 17.335], [0.042, 2.565, 14.666], [2.756, 0.549, 20.805], [5.478, 0.549, 21.002], [9.259, 0.548, 22.392], [0.228, 0.549, 20.998], [1.342, 5.801, 21.288], [2.76, 7.399, 18.623], [5.153, 2.298, 22.818], [6.594, 9.299, 21.291], [0.495, 9.499, 17.051], [5.48, 7.548, 21.0], [9.256, 4.048, 22.395], [7.962, 9.301, 22.766], [8.334, 7.551, 18.831], [2.754, 4.049, 20.807], [10.404, 5.799, 22.816], [6.096, 3.116, 12.931], [9.43, 6.435, 15.486], [6.089, 0.9, 13.912], [1.46, 7.612, 17.089], [9.254, 2.469, 19.031], [5.03, 5.47, 13.364], [2.428, 2.338, 15.232], [9.053, 3.055, 12.579], [2.741, 9.396, 12.538], [0.142, 5.563, 16.871], [1.446, 3.955, 16.902]]}, "structure_after_r2SCAN": {"cell_angstrom": [10.5, 10.5, 28.0], "elements": "O O O O O O O O O Si O O Si Si O Si Si Si O O O O O O O Si O O O O O Si O O O O O O O O O O Si Si Si O Si O O O Si O O O Si Si O O Si Si Si O Si O Si Si O O Si O Si Si O Hf O O O O O O O Hf Hf O O O Hf Hf O Hf O O O Hf Hf O Hf O O O Hf O O O O O O Hf O O O O Hf O O Hf O Hf Hf O O O O Hf O Hf O O O O O Hf O Hf Hf O Hf Hf O Hf O Hf O O O O Ce O O O Ac Ac O Ce O", "tags": "10010001001010111010110111011000110111100011001000000010111011111011000022212112122111212112221111111212121121222111112212211211122222122122212211111111111", "positions_angstrom": [[2.67, 2.743, 10.104], [7.977, 2.748, 6.809], [0.426, 9.484, 7.391], [2.722, 6.9, 11.891], [2.584, 2.646, 5.681], [4.185, 0.449, 6.142], [9.515, 9.741, 5.204], [1.651, 5.685, 9.83], [2.039, 4.202, 7.708], [7.746, 1.691, 8.004], [0.864, 8.113, 10.577], [6.371, 1.012, 7.548], [2.946, 1.326, 9.337], [0.568, 9.525, 5.765], [7.72, 2.065, 14.366], [5.444, 5.572, 9.484], [1.348, 6.648, 11.075], [9.56, 9.828, 8.179], [6.504, 9.796, 10.043], [1.297, 8.131, 5.267], [8.641, 6.118, 10.055], [4.562, 1.112, 9.509], [8.597, 4.931, 5.567], [9.019, 8.049, 11.846], [7.277, 1.868, 9.606], [2.164, 2.977, 11.64], [0.085, 3.268, 6.179], [8.195, 5.395, 12.52], [5.97, 7.13, 9.511], [8.351, 9.051, 7.423], [9.152, 0.88, 8.009], [5.559, 10.349, 6.8], [2.248, 1.516, 12.49], [0.114, 6.049, 11.908], [2.138, 6.81, 7.443], [2.09, 0.241, 10.197], [9.454, 9.548, 9.73], [5.994, 1.023, 11.808], [3.266, 3.885, 12.472], [9.245, 4.48, 8.151], [2.243, 1.184, 7.834], [7.773, 6.522, 7.518], [9.019, 6.404, 11.638], [3.571, 8.293, 11.935], [9.147, 3.828, 6.643], [1.614, 5.299, 5.384], [4.845, 4.464, 12.431], [8.038, 7.598, 5.182], [1.598, 0.23, 5.432], [6.657, 4.666, 8.778], [1.607, 3.85, 6.189], [4.051, 5.562, 8.701], [10.165, 6.702, 6.547], [6.602, 9.758, 5.661], [6.054, 0.872, 10.226], [1.216, 6.734, 6.108], [0.648, 3.373, 11.768], [9.424, 9.88, 15.495], [5.465, 8.68, 9.495], [2.69, 1.112, 6.264], [5.406, 7.128, 14.013], [8.602, 4.476, 16.822], [10.09, 8.987, 11.073], [4.139, 8.646, 10.454], [1.76, 10.63, 11.775], [8.066, 5.465, 8.699], [5.18, 4.967, 10.934], [0.166, 10.262, 11.937], [8.619, 6.443, 6.146], [5.19, 9.317, 8.032], [2.451, 5.576, 8.456], [8.099, 9.102, 5.812], [5.016, 4.772, 21.019], [3.547, 8.273, 22.406], [2.251, 3.026, 22.782], [1.127, 6.462, 19.12], [4.693, 10.022, 22.832], [6.34, 6.674, 19.183], [4.87, 7.104, 15.532], [7.546, 4.774, 20.829], [6.338, 2.988, 19.194], [6.133, 6.522, 21.31], [0.882, 3.026, 21.307], [3.676, 3.087, 19.062], [6.824, 1.636, 17.113], [1.439, 10.053, 19.083], [0.884, 10.024, 21.304], [7.651, 4.692, 18.681], [9.944, 3.022, 22.833], [5.514, 10.122, 17.318], [3.509, 6.356, 18.438], [2.252, 10.027, 22.779], [2.25, 6.528, 22.78], [3.546, 1.272, 22.409], [5.014, 2.962, 17.513], [6.177, 10.076, 15.379], [5.176, 6.696, 17.443], [4.689, 8.239, 13.06], [9.498, 1.464, 17.296], [1.166, 2.972, 19.168], [7.815, 8.698, 15.31], [2.297, 8.274, 20.822], [4.156, 8.7, 17.81], [4.691, 6.522, 22.832], [1.583, 1.114, 16.831], [7.501, 6.525, 22.786], [3.461, 4.113, 16.856], [8.003, 1.423, 18.781], [-0.234, 4.775, 21.02], [6.524, 10.047, 19.097], [-0.232, 8.275, 21.019], [9.945, 10.024, 22.832], [8.797, 8.274, 22.412], [6.947, 7.586, 13.934], [4.514, 2.188, 15.436], [2.348, 4.613, 18.585], [8.84, 6.491, 18.679], [2.387, 1.426, 18.73], [3.545, 4.772, 22.41], [7.547, 1.274, 20.827], [6.828, 8.266, 17.106], [7.503, 3.026, 22.787], [7.548, 8.273, 20.828], [8.749, 2.698, 15.97], [4.201, 0.981, 17.86], [6.134, 3.024, 21.312], [9.123, 9.771, 18.515], [6.009, 4.822, 17.361], [-0.343, 3.066, 14.667], [2.296, 1.274, 20.823], [5.018, 1.274, 21.02], [8.799, 1.273, 22.41], [-0.232, 1.274, 21.016], [0.882, 6.526, 21.306], [2.323, 8.113, 18.64], [4.693, 3.023, 22.836], [6.134, 10.024, 21.309], [0.073, 10.2, 17.082], [5.02, 8.273, 21.019], [8.796, 4.773, 22.413], [7.502, 10.026, 22.785], [7.88, 8.234, 18.856], [2.294, 4.774, 20.825], [9.944, 6.524, 22.834], [5.862, 3.351, 12.927], [9.01, 7.192, 15.748], [5.73, 1.392, 13.97], [1.042, 8.316, 17.109], [8.812, 3.148, 19.117], [4.936, 5.703, 13.43], [2.079, 3.038, 15.217], [8.866, 3.162, 12.485], [2.604, 9.472, 12.472], [-0.235, 6.219, 16.985], [1.07, 4.618, 16.92]]}, "run_times": ["melt and quench of 2 cells with the learned potential PET-MAD, 64 runs (155 atoms): 1,849 to 4,348 s each on 4 vCPUs (AMD EPYC, Intel Xeon).", "r²SCAN relaxation, 128 runs (155 atoms): 403 to 8,822 s each on 16 vCPUs (AMD EPYC, Intel Xeon).", "HSE06 single point, 4 runs (155 atoms): 722 to 1,228 s each on 16 vCPUs (AMD EPYC, Intel Xeon)."]}